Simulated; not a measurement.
{"formula": "Mg4IrAg2", "space_group": "R-3m", "property": "plasma frequency and Fermi velocity", "method": {"name": "r²SCAN", "program": "The DFT code and BoltzTraP2 26.3.1", "known_error": "In our tests on 28 metals, its plasma frequencies missed the measured ones by 13% in the median and were mostly too high, most of all in the magnets Fe and FeSn, at 1.7 and 2.6 times the measured."}, "notes": ["BoltzTraP2 interpolated the bands from 396 irreducible k-points. The sums over the Fermi surface are at 300 K, without spin–orbit coupling. The plasma frequency is Drude's, unscreened. All electrons are taken to have one mean free path λ, which isn't calculated. Correlations that make electrons heavier are left out."], "values": {"plasma_frequency_eV": 5.3, "rms_fermi_velocity_1e5_m_per_s": 7.05, "resistivity_times_mean_free_path_1e-16_ohm_m2": 12.8, "lowest_plasma_frequency_eV": 4.49, "highest_plasma_frequency_eV": 5.67, "resistivity_times_mean_free_path_along_best_axis_1e-16_ohm_m2": 11.6, "resistivity_times_mean_free_path_along_worst_axis_1e-16_ohm_m2": 16.3}, "structure": {"cell": {"a": 4.517, "c": 22.212}, "sites": [["Mg", "6c", 0, 0, 0.125], ["Mg", "6c", 0, 0, 0.3741], ["Ir", "3a", 0, 0, 0], ["Ag", "6c", 0, 0, 0.2528]], "relaxed_in": "r²SCAN", "starting_structure": "a calculated one from the Alexandria database"}, "ground_state": {"method": "r²SCAN", "program": "dft", "energy_above_hull_meV_per_atom": 73, "magnetic_order": "none"}, "notes_on_the_results": {"notes": ["The plasma frequency is 5.67 eV in the ab plane and 4.49 along c, with a root mean square of 5.30. On their own k-mesh, these sums have 0.40 states per eV and atom at the Fermi level.", "The resistivity times λ is 11.6 × 10⁻¹⁶ Ω m² in the ab plane and 16.3 along c, with a harmonic mean of 12.8."]}, "run_times": {"this_property": ["r²SCAN single point with band energies, 2 runs (7 atoms, 392 k-points): 10 s (bands at 58 k-points) and 15 s (bands at 169 k-points) on 4 vCPUs (AMD EPYC).", "r²SCAN single point with band energies, 3 runs (7 atoms, 392 k-points): from 8 s to 15 s (both of those: bands at 320 k-points) on 16 vCPUs (AMD EPYC), summing to 33 s.", "BoltzTraP2, band interpolation and Boltzmann transport, 3 runs (7 atoms, 4 bands): from 6 s (58 irreducible k-points) to 8 s (396 irreducible k-points) on 4 vCPUs (AMD EPYC), summing to 21 s.", "Together these used 12 vCPU-minutes."]}}